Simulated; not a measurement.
{"formula": "MgMnSiO4", "space_group": "Pnma", "property": "electronic permittivity and Born charges", "method": {"name": "HSE06 perturbation theory, with the ions held, on the structure from r²SCAN+U (U = 1.7 eV on Mn), in its magnetic order", "program": "dft", "known_error": "In our tests of HSE06 on 15 magnetic insulators, beside four in which it gave no value or didn't finish, the electronic permittivity was typically 6% from the measured one, and no crystal's mean error was much over 10%, except in two compounds of Eu, whose values were 20 and 51% too high."}, "notes": ["The indices and the reflectance, at normal incidence, hold well below the gap and above the vibrations, and the polarisability is by Clausius and Mossotti's relation. A single permittivity is a mean over directions, and the single index and the reflectance follow from the mean electronic permittivity. The principal indices are listed lowest first, and the birefringence is their spread.", "Tensors have x along a and y in the plane of a and b, and a Born tensor is that of the atom at its site's listed position, with a row for each direction of the field. An element's sites are numbered in the structure's order.", "The structure's stability wasn't tested in HSE06.", "The remaining notes are on the crystal's structure and ground state.", "In our tests on oxides of divalent Mn or Ni, the gap in r²SCAN with a U was mostly too narrow, by up to 1.8 eV.", "r²SCAN+U can choose the wrong magnetic order, or give one to a crystal that really has none."], "structure": {"cell": {"a": 10.541, "b": 6.136, "c": 4.787}, "sites": [["Mg", "4a", 0, 0, 0], ["Mn", "4c", 0.221, 0.25, 0.4852], ["Si", "4c", 0.4108, 0.25, 0.9212], ["O", "4c", 0.0515, 0.25, 0.7338], ["O", "4c", 0.4159, 0.25, 0.2585], ["O", "8d", 0.1567, 0.537, 0.2766]], "relaxed_in": "r²SCAN+U (U = 1.7 eV on Mn)", "starting_structure": "a calculated one from the Materials Project"}, "values": {"electronic_permittivity": 2.95, "refractive_index": 1.72, "principal_refractive_indices": [1.715, 1.718, 1.722], "birefringence": 0.006, "reflectance_below_the_gap": 0.07, "electronic_polarisability_Å3_per_formula_unit": 7.28, "electronic_permittivity_tensor": [[2.95, 0, 0], [0, 2.96, 0], [0, 0, 2.94]], "born_charges_e": [{"site": "Mg", "mean": 2.05, "tensor": [[1.86, -0.28, 0.07], [-0.23, 2.04, -0.12], [0.04, -0.08, 2.26]]}, {"site": "Mn", "mean": 2.38, "tensor": [[2.58, 0, 0.05], [0, 2.46, 0], [0.06, 0, 2.11]]}, {"site": "Si", "mean": 2.97, "tensor": [[2.82, 0, -0.02], [0, 2.97, 0], [0.08, 0, 3.11]]}, {"site": "O1", "mean": -1.84, "tensor": [[-2.28, 0, -0.04], [0, -1.55, 0], [0, 0, -1.71]]}, {"site": "O2", "mean": -1.84, "tensor": [[-1.59, 0, 0.06], [0, -1.5, 0], [0.07, 0, -2.44]]}, {"site": "O3", "mean": -1.86, "tensor": [[-1.7, 0.27, 0.14], [0.26, -2.21, 0.05], [0.13, 0.08, -1.66]]}]}, "ground_state": {"method": "r²SCAN+U", "program": "dft", "energy_above_hull_meV_per_atom": 0, "magnetic_order": "antiferromagnetic"}, "run_times": {"this_property": ["HSE06 single point (28 atoms, 8 k-points, spin-polarised): 32 s on 16 vCPUs (AMD EPYC).", "HSE06 DFPT permittivity and Born charges with their ground state (28 atoms, 8 k-points, further k-points of its own for the field's response, spin-polarised): 13 min on 16 vCPUs (Intel Xeon).", "Together these used 3.6 vCPU-hours."]}}